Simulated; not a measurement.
{"formula": "KYbFeO3", "space_group": "Cmcm", "property": "band gap", "method": {"name": "HSE06, without phonons or spin–orbit coupling", "program": "dft", "known_error": "In our tests on 44 magnetic insulators of 3d metals, HSE06 missed the measured gap, mostly an edge of absorption, by 0.7 eV on average, and was usually too wide."}, "notes": ["HSE06 can hold up moments and open a false gap in a compound that is really a metal, as many with one d electron or a mixed valence are.", "HSE06 with spin–orbit coupling isn't set up here for magnets.", "Spin–orbit coupling, which is left out, splits a partly filled f shell, and may change this gap markedly.", "Coordinates of k are in the reciprocal axes of the conventional cell.", "The remaining notes are on the crystal's structure and ground state.", "r²SCAN binds trivalent Yb too weakly, by about 0.6 eV for each Yb atom beyond its usual error, and divalent YbCl₂ by 0.4, in our tests against measurement. It also puts Yb's filled 4f levels too high, which narrows the gap of a compound of divalent Yb or closes it.", "r²SCAN+U can choose the wrong magnetic order, or give one to a crystal that really has none."], "caution": "The crystal's structure or ground state is in some doubt; see the notes after the results.", "values": {"band_gap_eV": 2.41, "gap_type": "direct", "valence_top_at": "Γ", "conduction_bottom_at": "Γ", "least_direct_gap_eV": 2.41, "band_gap_with_spin_orbit_eV": null, "sizes_of_the_largest_moments_within_atomic_spheres_μB": {"Fe": 3.14, "Yb": 0.97, "O": 0.14}}, "structure": {"cell": {"a": 3.499, "b": 12.668, "c": 8.957}, "sites": [["K", "4c", 0, 0.3091, 0.25], ["Yb", "4a", 0, 0, 0], ["Fe", "4c", 0, 0.5831, 0.25], ["O", "4c", 0, 0.9843, 0.25], ["O", "8f", 0, 0.3917, 0.5421]], "relaxed_in": "r²SCAN+U (U = 2.5 eV on Fe)", "starting_structure": "a calculated one from the Open Quantum Materials Database"}, "ground_state": {"method": "r²SCAN+U", "program": "dft", "energy_above_hull_meV_per_atom": 154, "band_gap_eV": 0.45, "magnetic_order": "ferrimagnetic", "kind_of_order_is_decided_in_this_method": false}, "notes_on_the_results": {"notes": ["Both edges belong to the minority spin.", "The valence bands are as high at a point near k = (0.09, 0, 0), to within 0.01 eV.", "The remaining notes are on the crystal's structure and ground state.", "The crystal's relaxation moved far from the starting structure.", "The lowest calculated mixture of competing phases rests on the fitted energy of Fe, with which that metal's compounds are usually off by 0.1 eV for each of its atoms, and seldom by over 0.3. Alloys and other metal-rich compounds of Fe are left out in r²SCAN+U, and one of them might lower the mixture.", "The magnetic order is undecided, since the lowest states are too close to rank with confidence.", "A further run with spin–orbit coupling ended with markedly other moments than the ground state's, which may or may not be the coupling's doing."]}, "run_times": {"this_property": ["HSE06 single point with band energies (12 atoms, 48 k-points, bands at 6 k-points, spin-polarised): 4.0 min on 16 vCPUs (AMD EPYC)."]}}